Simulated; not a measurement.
{"formula": "C13H14Cl2CoN2", "space_group": "Imm2", "property": "band gap and magnetic moments under pressure", "method": {"name": "r²SCAN+rVV10, from cells of slightly less and more volume with the shape and atoms relaxed, at 0 K", "program": "dft", "known_error": "In our tests of r²SCAN on nine mostly stiff crystals without moments, the gap's dE/d ln V was on average 1.0 eV from the measured one and its dE/dP 7 meV per GPa, though a soft crystal's error per GPa can be many times that, and those tests say nothing of a magnet's slopes."}, "notes": ["Its molecules, chains or layers are only weakly bound to one another, so the modulus, and any slope per GPa, is rough.", "The remaining notes are on the crystal's structure and ground state.", "Without a U, the gap in r²SCAN+rVV10 of a compound with moments on an open d shell can be several times too narrow.", "r²SCAN+rVV10 can choose the wrong magnetic order, or give one to a crystal that really has none."], "caution": "Some of these results are doubtful; see the notes after them.", "structure": {"cell": {"a": 11.464, "b": 12.582, "c": 4.319}, "sites": [["N", "4d", 0, 0.1389, 0], ["H", "4c", 0.4228, 0, 0.4584], ["H", "8e", 0.0713, 0.1376, 0.8584], ["H", "8e", 0.1869, 0.2387, 0.2233], ["H", "8e", 0.1863, 0.3932, 0.5804], ["Co", "2a", 0, 0, 0.244], ["C", "2b", 0, 0.5, 0.8103], ["C", "4d", 0, 0.2292, 0.2018], ["C", "4d", 0, 0.4022, 0.6086], ["C", "8e", 0.1051, 0.2721, 0.3036], ["C", "8e", 0.1045, 0.3582, 0.5048], ["Cl", "4c", 0.1657, 0, 0.5235]], "relaxed_in": "r²SCAN+rVV10", "starting_structure": "a measured one from the Crystallography Open Database"}, "values": {"gap_slope_with_pressure_meV_per_GPa": -96.8, "gap_slope_with_log_volume_eV": 1.46, "least_direct_gap_slope_with_log_volume_eV": 0.88, "log_moment_slope_with_log_volume": 0.03, "hydrostatic_bulk_modulus_GPa": 15.1}, "ground_state": {"method": "r²SCAN+rVV10", "program": "dft", "energy_above_hull_meV_per_atom": 147, "band_gap_eV": 2.18, "magnetic_order": "antiferromagnetic"}, "notes_on_the_results": {"notes": ["With 2% less and more volume (steps of 0.02 in ln V), and the shape and atoms relaxed, in the same magnetic order, the pressure changes by +0.33 and −0.27 GPa, which is a bulk modulus of 15.1 GPa. Each 1% of volume changes a by 0.52%, b by 0.12% and c by 0.36%.", "The r²SCAN+rVV10 gap changes by −33 meV when squeezed and by +26 meV when stretched, so dE/d ln V is 1.46 eV and dE/dP is −96.8 meV per GPa.", "The least direct gap changes by −17 meV when squeezed and by +18 meV when stretched, so its dE/d ln V is 0.88 eV and its dE/dP is −58.2 meV per GPa.", "The integral of the spin density's size, which is 0.10 μB per atom, changes by −0.07% when squeezed and by +0.05% when stretched, so d ln m/d ln V is 0.03.", "A slope of under 1 eV in the volume is within the method's error, so even its sign is unsure.", "The remaining notes are on the crystal's structure and ground state.", "Its volume ends 5% smaller than in the measured structure from which it began. The calculation leaves out thermal and zero-point expansion."]}, "run_times": {"this_property": ["r²SCAN+rVV10 relaxation in a fixed cell, 9 runs (64 atoms, 75 k-points, spin-polarised): from 2.0 min (2 steps) to 5.3 min (7 steps) on 16 vCPUs (AMD EPYC), summing to 32 min.", "r²SCAN+rVV10 single point with band energies, 3 runs (64 atoms, 75 k-points, spin-polarised): from 98 s (bands at 42 k-points) to 2.2 min (bands at 43 k-points) on 16 vCPUs, summing to 5.6 min.", "Together these used 10 vCPU-hours."]}}